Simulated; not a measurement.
{"material": "monolayer SnS₂ on ZrSiSe", "family": "contacts to monolayer semiconductors", "design": {"channel": "SnS2", "contact": "ZrSiSe", "face": null}, "system": "monolayer SnS₂ on ZrSiSe", "channel": "SnS₂", "contact": "ZrSiSe", "contact_structure": "ZrSiS type", "contact_face": "(001)", "method": "One unstrained sheet on a slab of the contact, relaxed in r²SCAN+rVV10 by our DFT code, with 0.1 eV of Gaussian smearing, from a structure that the learned potential PET-MAD had chosen and relaxed. The free sheet's HSE06 band edges, with spin–orbit shifts from r²SCAN in VASP, are placed by the electrostatic potential at the sheet's innermost atoms. The values are the cells' weighted mean.", "check_against_measurements": {"summary": "Against published spectra of 18 monolayers on clean conductors (such as those of Bruix et al.), hole barriers were 0.20 eV off (root mean square, and 0.64 at worst), and the change from one channel to another 0.13 eV off, while three monolayer transistors' electron barriers (Xing et al. and Liu et al.) were 0.16 to 0.63 eV under the calculated ones. The change from one contact to another is much less sure: in those spectra it was 0.23 eV off, no better than predicting no change (0.20), and in devices, mostly of thicker flakes that were calculated as one sheet, it was 0.34 eV off against 0.42, a gain that rests on one laboratory's series, with only 5 of 14 large calculated changes measured at half their size or more. One more measured contact gave no result, as its relaxation didn't settle. A later comparison, with one spectrum each of MoSSe, WSSe, PtTe₂, phosphorene, arsenene and PbI₂ (such as that of Sakano et al.), was worse: their hole barriers were 0.38 eV off (0.73 for phosphorene), and a change of channel 0.41 eV, against 0.73 for predicting none. Beyond those, only the dichalcogenides of Mo and W, PtSe₂, InSe and GaSe were compared. The other properties, the metallic compounds and most of the other contacts weren't.", "properties": {"electron barrier": {"bar": "missed, with an error of 0.23 eV in a change of contact in spectra, against 0.20 for predicting no change, though it met the bar in devices and, over all the spectra, for a change of channel", "least_change_taken_as_resolved": "0.45 eV"}, "hole barrier": {"bar": "missed, with an error of 0.23 eV in a change of contact in spectra, against 0.20 for predicting no change, though it met the bar in devices and, over all the spectra, for a change of channel", "least_change_taken_as_resolved": "0.45 eV"}}, "failed": {"a barrier's change between two contacts, against spectra": "an error in a change of 0.23 eV, against a bar of 0.40 and 0.20 for predicting no change, though it beat that against devices"}}, "limits": "This is an ideal, clean and static contact to an undoped sheet, unlike a metal that is evaporated straight onto one. The free sheet's edges are moved rigidly, which leaves out the contact's screening of the gap and the mixing of their states. Barriers read from transistors can be far lower. Only pure Fe, Co and Ni have spin, and no charge density wave is looked for, though a contact's free top layer can relax into one. The sheet can shift one thin slab's work function by up to about 0.3 eV.", "definitions": "The electron barrier is the sheet's conduction edge less the Fermi level, and the hole barrier the Fermi level less its valence edge. The spacing is between the two facing planes of atoms. The work of separation parts the two without letting either relax.", "free_sheet": {"structure": "1T", "lattice_A": [3.655, 3.655], "ionisation_energy_eV": 7.399, "electron_affinity_eV": 4.935}, "values": {"electron_barrier_eV": 0.296, "hole_barrier_eV": 2.167, "work_function_of_slab_underside_eV": 4.905, "vacuum_level_change_on_adding_sheet_eV": 0.33, "rigid_work_of_separation_J_per_m2": 0.249, "spacing_between_outer_planes_A": 3.345}, "cells": [{"contact_thickness": "2 layers", "contact_strains": [0.0333, -0.0351], "area_A2": 104.13, "weight": 1, "values": {"electron_barrier_eV": 0.296, "hole_barrier_eV": 2.167, "work_function_of_slab_underside_eV": 4.905, "vacuum_level_change_on_adding_sheet_eV": 0.33, "rigid_work_of_separation_J_per_m2": 0.249, "spacing_between_outer_planes_A": 3.345}, "largest_force_eV_per_A": 0.001, "structure_from_learned_potential": {"cell_A": [[3.655, 0.0, 0.0], [-1.828, 28.489, 0.0], [0.0, 0.0, 35.751]], "symbols": ["Sn", "S", "S", "Sn", "S", "S", "Sn", "S", "S", "Sn", "S", "S", "Sn", "S", "S", "Sn", "S", "S", "Sn", "S", "S", "Sn", "S", "S", "Sn", "S", "S", "Se", "Se", "Se", "Se", "Se", "Se", "Se", "Se", "Zr", "Zr", "Zr", "Zr", "Zr", "Zr", "Zr", "Zr", "Si", "Si", "Si", "Si", "Si", "Si", "Si", "Si", "Si", "Si", "Si", "Si", "Si", "Si", "Si", "Si", "Zr", "Zr", "Zr", "Zr", "Zr", "Zr", "Zr", "Zr", "Se", "Se", "Se", "Se", "Se", "Se", "Se", "Se", "Se", "Se", "Se", "Se", "Se", "Se", "Se", "Se", "Zr", "Zr", "Zr", "Zr", "Zr", "Zr", "Zr", "Zr", "Si", "Si", "Si", "Si", "Si", "Si", "Si", "Si", "Si", "Si", "Si", "Si", "Si", "Si", "Si", "Si", "Zr", "Zr", "Zr", "Zr", "Zr", "Zr", "Zr", "Zr", "Se", "Se", "Se", "Se", "Se", "Se", "Se", "Se"], "positions_A": [[0.248, 0.514, 26.784], [0.244, 2.585, 28.3], [2.067, 1.614, 25.328], [2.078, 3.694, 26.888], [2.08, 5.732, 28.459], [3.916, 4.827, 25.474], [0.251, 6.864, 27.059], [0.246, 8.907, 28.618], [2.071, 7.981, 25.631], [2.08, 10.023, 27.2], [2.078, 12.09, 28.738], [3.914, 11.119, 25.765], [0.247, 13.182, 27.302], [0.242, 15.304, 28.751], [2.067, 14.224, 25.823], [2.074, 16.34, 27.268], [2.074, 18.496, 28.666], [3.907, 17.344, 25.758], [0.245, 19.494, 27.161], [0.243, 21.689, 28.475], [2.068, 20.458, 25.621], [2.074, 22.651, 26.942], [2.074, 24.813, 28.321], [3.902, 23.653, 25.419], [0.25, 25.822, 26.833], [0.25, 27.959, 28.25], [2.083, 26.864, 25.345], [-1.599, 24.936, 22.209], [-1.373, 21.38, 22.194], [-1.15, 17.815, 22.223], [-0.905, 14.243, 22.208], [-0.694, 10.677, 22.215], [-0.446, 7.108, 22.216], [-0.228, 3.552, 22.194], [-0.004, 0.001, 22.193], [0.344, 23.156, 21.08], [0.568, 19.59, 21.082], [0.802, 16.03, 21.086], [1.029, 12.461, 21.085], [1.256, 8.896, 21.085], [1.491, 5.338, 21.079], [1.712, 1.778, 21.077], [0.114, 26.71, 21.074], [-1.486, 23.149, 18.933], [-1.258, 19.587, 18.935], [-1.029, 16.026, 18.938], [-0.8, 12.462, 18.937], [-0.573, 8.901, 18.937], [-0.342, 5.34, 18.933], [-0.116, 1.78, 18.93], [-1.714, 26.709, 18.931], [0.227, 24.93, 18.922], [0.455, 21.369, 18.925], [0.684, 17.807, 18.927], [0.913, 14.244, 18.928], [1.141, 10.681, 18.928], [1.37, 7.12, 18.926], [1.598, 3.56, 18.922], [1.826, 0.0, 18.921], [-1.599, 24.928, 16.772], [-1.371, 21.367, 16.772], [-1.142, 17.806, 16.772], [-0.914, 14.245, 16.772], [-0.685, 10.684, 16.772], [-0.457, 7.122, 16.772], [-0.228, 3.561, 16.772], [0.0, 0.0, 16.772], [0.343, 23.148, 15.721], [0.571, 19.586, 15.721], [0.8, 16.025, 15.721], [1.028, 12.464, 15.721], [1.256, 8.903, 15.721], [1.485, 5.342, 15.721], [1.713, 1.781, 15.721], [0.114, 26.709, 15.721], [-1.599, 24.928, 13.514], [-1.371, 21.367, 13.514], [-1.142, 17.806, 13.514], [-0.914, 14.245, 13.514], [-0.685, 10.684, 13.514], [-0.457, 7.122, 13.514], [-0.228, 3.561, 13.514], [0.0, 0.0, 13.514], [0.343, 23.148, 12.46], [0.571, 19.586, 12.46], [0.8, 16.025, 12.46], [1.028, 12.464, 12.46], [1.256, 8.903, 12.46], [1.485, 5.342, 12.46], [1.713, 1.781, 12.46], [0.114, 26.709, 12.46], [-1.485, 23.148, 10.299], [-1.256, 19.586, 10.299], [-1.028, 16.025, 10.299], [-0.8, 12.464, 10.299], [-0.571, 8.903, 10.299], [-0.343, 5.342, 10.299], [-0.114, 1.781, 10.299], [-1.713, 26.709, 10.299], [0.228, 24.928, 10.299], [0.457, 21.367, 10.299], [0.685, 17.806, 10.299], [0.914, 14.245, 10.299], [1.142, 10.684, 10.299], [1.371, 7.122, 10.299], [1.599, 3.561, 10.299], [1.828, 0.0, 10.299], [-1.599, 24.928, 8.149], [-1.371, 21.367, 8.149], [-1.142, 17.806, 8.149], [-0.914, 14.245, 8.149], [-0.685, 10.684, 8.149], [-0.457, 7.122, 8.149], [-0.228, 3.561, 8.149], [0.0, 0.0, 8.149], [0.343, 23.148, 7.0], [0.571, 19.586, 7.0], [0.8, 16.025, 7.0], [1.028, 12.464, 7.0], [1.256, 8.903, 7.0], [1.485, 5.342, 7.0], [1.713, 1.781, 7.0], [0.114, 26.709, 7.0]]}, "structure_after_dft": {"cell_A": [[3.655, 0.0, 0.0], [-1.828, 28.489, 0.0], [0.0, 0.0, 35.751]], "symbols": ["Sn", "S", "S", "Sn", "S", "S", "Sn", "S", "S", "Sn", "S", "S", "Sn", "S", "S", "Sn", "S", "S", "Sn", "S", "S", "Sn", "S", "S", "Sn", "S", "S", "Se", "Se", "Se", "Se", "Se", "Se", "Se", "Se", "Zr", "Zr", "Zr", "Zr", "Zr", "Zr", "Zr", "Zr", "Si", "Si", "Si", "Si", "Si", "Si", "Si", "Si", "Si", "Si", "Si", "Si", "Si", "Si", "Si", "Si", "Zr", "Zr", "Zr", "Zr", "Zr", "Zr", "Zr", "Zr", "Se", "Se", "Se", "Se", "Se", "Se", "Se", "Se", "Se", "Se", "Se", "Se", "Se", "Se", "Se", "Se", "Zr", "Zr", "Zr", "Zr", "Zr", "Zr", "Zr", "Zr", "Si", "Si", "Si", "Si", "Si", "Si", "Si", "Si", "Si", "Si", "Si", "Si", "Si", "Si", "Si", "Si", "Zr", "Zr", "Zr", "Zr", "Zr", "Zr", "Zr", "Zr", "Se", "Se", "Se", "Se", "Se", "Se", "Se", "Se"], "positions_A": [[0.25, 0.516, 26.706], [0.248, 2.596, 28.215], [2.068, 1.613, 25.252], [2.081, 3.701, 26.794], [2.083, 5.735, 28.375], [3.92, 4.843, 25.389], [0.25, 6.869, 26.976], [0.246, 8.901, 28.555], [2.067, 7.998, 25.561], [2.079, 10.024, 27.142], [2.081, 12.086, 28.688], [3.916, 11.124, 25.713], [0.248, 13.178, 27.249], [0.245, 15.299, 28.702], [2.066, 14.218, 25.775], [2.076, 16.331, 27.214], [2.079, 18.488, 28.61], [3.912, 17.329, 25.706], [0.248, 19.484, 27.099], [0.247, 21.681, 28.418], [2.071, 20.446, 25.567], [2.076, 22.645, 26.884], [2.078, 24.809, 28.266], [3.904, 23.644, 25.367], [0.253, 25.822, 26.774], [0.253, 27.968, 28.183], [2.087, 26.857, 25.285], [-1.599, 24.934, 22.168], [-1.372, 21.381, 22.157], [-1.152, 17.816, 22.188], [-0.902, 14.242, 22.171], [-0.695, 10.677, 22.176], [-0.444, 7.109, 22.176], [-0.229, 3.551, 22.153], [-0.005, 0.004, 22.156], [0.343, 23.154, 21.037], [0.567, 19.59, 21.041], [0.801, 16.029, 21.045], [1.028, 12.462, 21.044], [1.256, 8.898, 21.043], [1.49, 5.337, 21.038], [1.71, 1.778, 21.034], [0.114, 26.709, 21.034], [-1.485, 23.15, 18.901], [-1.258, 19.588, 18.903], [-1.028, 16.027, 18.906], [-0.799, 12.463, 18.904], [-0.571, 8.901, 18.904], [-0.341, 5.34, 18.9], [-0.115, 1.78, 18.898], [-1.714, 26.709, 18.899], [0.228, 24.929, 18.887], [0.456, 21.369, 18.889], [0.684, 17.808, 18.892], [0.914, 14.245, 18.893], [1.142, 10.682, 18.892], [1.372, 7.12, 18.89], [1.599, 3.56, 18.886], [1.827, -0.0, 18.886], [-1.599, 24.928, 16.737], [-1.371, 21.367, 16.737], [-1.142, 17.806, 16.737], [-0.914, 14.245, 16.737], [-0.685, 10.684, 16.737], [-0.457, 7.122, 16.737], [-0.228, 3.561, 16.737], [0.0, 0.0, 16.737], [0.343, 23.148, 15.702], [0.571, 19.586, 15.702], [0.8, 16.025, 15.702], [1.028, 12.464, 15.702], [1.256, 8.903, 15.702], [1.485, 5.342, 15.702], [1.713, 1.781, 15.702], [0.114, 26.709, 15.702], [-1.599, 24.928, 13.566], [-1.371, 21.367, 13.566], [-1.142, 17.806, 13.566], [-0.914, 14.245, 13.566], [-0.685, 10.684, 13.566], [-0.457, 7.122, 13.566], [-0.228, 3.561, 13.566], [0.0, 0.0, 13.566], [0.343, 23.148, 12.532], [0.571, 19.586, 12.532], [0.8, 16.025, 12.532], [1.028, 12.464, 12.532], [1.256, 8.903, 12.532], [1.485, 5.342, 12.532], [1.713, 1.781, 12.532], [0.114, 26.709, 12.532], [-1.485, 23.148, 10.372], [-1.256, 19.586, 10.372], [-1.028, 16.025, 10.372], [-0.8, 12.464, 10.372], [-0.571, 8.903, 10.372], [-0.343, 5.342, 10.372], [-0.114, 1.781, 10.372], [-1.713, 26.709, 10.372], [0.228, 24.928, 10.372], [0.457, 21.367, 10.372], [0.685, 17.806, 10.372], [0.914, 14.245, 10.372], [1.142, 10.684, 10.372], [1.371, 7.122, 10.372], [1.599, 3.561, 10.372], [1.828, 0.0, 10.372], [-1.599, 24.928, 8.23], [-1.371, 21.367, 8.23], [-1.142, 17.806, 8.23], [-0.914, 14.245, 8.23], [-0.685, 10.684, 8.23], [-0.457, 7.122, 8.23], [-0.228, 3.561, 8.23], [0.0, 0.0, 8.23], [0.343, 23.148, 7.091], [0.571, 19.586, 7.091], [0.8, 16.025, 7.091], [1.028, 12.464, 7.091], [1.256, 8.903, 7.091], [1.485, 5.342, 7.091], [1.713, 1.781, 7.091], [0.114, 26.709, 7.091]]}}], "notes_on_the_results": {"notes": ["the atoms of the sheet's lowest plane lie from 3.08 to 3.61 Å over the contact's top plane, and the barriers are means over places that differ by up to 0.06 eV", "in the slab's own method the sheet's conduction edge lies at +0.07 eV from the Fermi level, so with 0.1 eV of smearing electrons enter that band and hold the Fermi level there; the electron barrier uses HSE06's edge with its spin–orbit shift, which lies at +0.23 eV from that one"]}, "run_times": ["starting structure from the learned potential PET-MAD (123 atoms): 77 s on 16 vCPUs (AMD EPYC).", "r²SCAN+rVV10 relaxation in our DFT code (123 atoms): 1,492 s on 60 vCPUs (AMD EPYC).", "r²SCAN+rVV10 single point in our DFT code (123 atoms): 389 s on 60 vCPUs (AMD EPYC).", "r²SCAN+rVV10 single points on the whole and its two parts in our DFT code (123 atoms): 473 s on 60 vCPUs (Intel Xeon)."]}